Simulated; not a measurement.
{"formula": "Ba2Sr6RhAu", "space_group": "Fm-3m", "property": "Mössbauer parameters", "of": {"nucleus": "197Au"}, "method": {"name": "r²SCAN", "program": "dft", "known_error": "In our tests on ten salts, and no alloy, its splittings missed the measured ones by 0.4 mm/s on average, and by as much where they were small."}, "notes": ["The parameters are for atoms at rest. They are calculated with harder PAW data than usual. Velocities are for the γ ray of 77.3 keV.", "The hyperfine field rests on the calculated magnetic order, leaves out its orbital and dipolar parts, which can be as large, and isn't given as a value. It has hardly been tested at this nucleus, and may be several times off.", "The line was fitted to shifts from −1.47 to +2.45 mm/s, so one outside that range may be further off.", "The values leave out spin–orbit coupling.", "The remaining notes are on the crystal's structure and ground state.", "r²SCAN can give a metal moments that are too large, or that the real one lacks, and can choose the wrong order."], "values": {"sites": {"Au": {"isomer_shift_mm_per_s": null, "quadrupole_splitting_mm_per_s": 0, "contact_hyperfine_field_T": null}}}, "structure": {"cell": {"a": 12.304}, "sites": [["Ba", "8c", 0.25, 0.25, 0.25], ["Sr", "24e", 0.2427, 0, 0], ["Rh", "4a", 0, 0, 0], ["Au", "4b", 0.5, 0.5, 0.5]], "relaxed_in": "r²SCAN", "starting_structure": "a calculated one from the Alexandria database"}, "ground_state": {"method": "r²SCAN", "program": "dft", "energy_above_hull_meV_per_atom": 29, "magnetic_order": "ferromagnetic"}, "notes_on_the_results": {"notes": ["At Au the isomer shift comes out as +8.28 mm/s.", "At Au the calculation gives a contact hyperfine field of +39.5 T, counted as positive along the crystal's net spin moment.", "By Löwdin's projections, Au's d orbitals hold 9.69 electrons. These counts move charge from anions to cations, so they compare only between sites with like neighbours, and to about 0.03 electron.", "The isomer shift is against a source in Pt, from the density at the nucleus by a straight line that is fitted to the measured shifts of 12 sites. It misses those by nearly a fifth of their range, so the shift isn't given as a value."]}, "run_times": {"this_property": ["r²SCAN single point with electric field gradients, 2 runs (10 atoms, spin-polarised, 800 eV cutoff): 78 s (432 k-points) and 2.6 min (1,024 k-points) on 16 vCPUs (AMD EPYC).", "r²SCAN single point, 2 runs (10 atoms, 6×6×6 k-mesh, spin-polarised): 80 to 99 s each on 4 vCPUs (AMD EPYC).", "Together these used 74 vCPU-minutes."]}}